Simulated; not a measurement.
{"formula": "CaTi2O4", "space_group": "Cmcm", "property": "band gap", "method": {"name": "HSE06, without phonons or spin–orbit coupling", "program": "dft", "known_error": "In our tests on seven magnetic oxides of Ti or V, HSE06's gap was 0.9 to 2.2 eV wider than the measured one."}, "notes": ["Whether the gap is direct is judged in the zone of the magnetic cell, which is twice as large as the crystal's primitive cell and folds its bands.", "HSE06 can hold up moments and open a false gap in a compound that is really a metal, as many with one d electron or a mixed valence are.", "The remaining notes are on the crystal's structure and ground state.", "r²SCAN+U can choose the wrong magnetic order, or give one to a crystal that really has none.", "A U can give moments to a compound with one d electron that really has none, as it does the metal SrVO₃, and VO₂, whose ions really pair."], "caution": "The crystal's structure or ground state is in some doubt; see the notes after the results.", "structure": {"cell": {"a": 3.094, "b": 10.024, "c": 9.987}, "sites": [["Ca", "4c", 0, 0.1142, 0.25], ["Ti", "8f", 0, 0.368, 0.0678], ["O", "4a", 0, 0, 0], ["O", "4c", 0, 0.4408, 0.25], ["O", "8f", 0, 0.2722, 0.6072]], "relaxed_in": "r²SCAN+U (U = 1.4 eV on Ti)", "starting_structure": "a measured one from the Crystallography Open Database"}, "values": {"band_gap_eV": 2.08, "gap_type": "direct", "least_direct_gap_eV": 2.08, "sizes_of_the_largest_moments_within_atomic_spheres_μB": {"Ti": 0.64}}, "ground_state": {"method": "r²SCAN+U", "program": "dft", "energy_above_hull_meV_per_atom": 0, "band_gap_eV": 1.26, "magnetic_order": "antiferromagnetic"}, "notes_on_the_results": {"notes": ["The remaining notes are on the crystal's structure and ground state.", "Only estimates put some other structures of this formula higher, so one may still be lower. They rest on stored DFT results in the DFT code's r²SCAN+U+rVV10, shifted by a fit to the scale of the DFT code's r²SCAN+U. Only the shift depends on structures that a learned potential relaxed.", "The lowest calculated mixture of competing phases rests on the fitted energy of Ti, with which that metal's compounds are usually off by 0.1 eV for each of its atoms, and seldom by over 0.3. Alloys and other metal-rich compounds of Ti are left out in r²SCAN+U, and one of them might lower the mixture."]}, "run_times": {"this_property": ["HSE06 single point with band energies (28 atoms, 24 k-points, bands at 1 k-point, spin-polarised): 5.9 min on 16 vCPUs (AMD EPYC)."]}}